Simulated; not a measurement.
{"formula": "Y2Rh", "space_group": "Pnma", "property": "relaxed structure and formation energy", "method": {"name": "r²SCAN", "program": "dft", "known_error": "On alloys and other crystals with few anions or none in our tests, it missed measured formation enthalpies by 0.05 eV per atom and volumes by 1.5% on average. Its competing phases and elements may have used any of our builds. Put on one zero, their energies agreed within 0.13 meV per atom in nine of ten, but about one magnetic run in fifty ended in another state."}, "notes": ["A learned potential took the relaxation's first steps, and DFT finished it. No distortion of lower symmetry was looked for, except any that an order of spins or orbitals brings, so the crystal may be unstable against one.", "The hull is built from a list of measured and predicted phases of these elements, in the same method. Most of those were relaxed by a learned potential and then loosely by DFT, which in a few left the potential's cell as it was.", "In our tests the cohesive energies of 22 transition metals missed by 0.4 eV per atom on average, and a compound carries its elements' errors in proportion.", "The states at the Fermi level are averaged over about 0.1 eV.", "A label such as Y1 counts that element's sites, in the structure's order.", "The formation energy is relative to hcp Y (ferromagnetic in r²SCAN, unlike the real metal; the moments lower that metal by about 40 meV per Y atom) and fcc Rh.", "Our list of phases has no other structure of this formula, so none was compared."], "structure": {"cell": {"a": 7.136, "b": 4.731, "c": 8.714}, "sites": [["Y", "4c", 0.0094, 0.25, 0.1629], ["Y", "4c", 0.1398, 0.25, 0.585], ["Rh", "4c", 0.2422, 0.25, 0.9139]], "relaxed_in": "r²SCAN", "before_relaxation": {"source": "a calculated one from the Open Quantum Materials Database", "space_group": "Pnma", "cell": {"a": 7.179, "b": 4.706, "c": 8.725}, "sites": [["Y", "4c", 0.0124, 0.25, 0.1645], ["Y", "4c", 0.1411, 0.25, 0.5823], ["Rh", "4c", 0.2424, 0.25, 0.9092]]}}, "values": {"formation_energy_eV_per_atom": -0.633, "energy_above_hull_meV_per_atom": 35, "cohesive_energy_eV_per_atom": 5.19, "band_gap_eV": 0.0, "states_at_fermi_level_per_eV_per_atom": 0.93, "unenhanced_sommerfeld_coefficient_mJ_per_K2_per_mol_of_atoms": 2.2, "density_g_per_cm3": 6.34, "volume_Å3_per_atom": 24.52, "magnetic_order": "none", "dimensions_of_bonding": 3, "is_polar": false, "nearest_neighbours_Å": {"Y–Rh": 2.73}, "neighbours": {"Y1": "3 Rh (1 at 2.73 and 2 at 3.04 Å) and 10 Y at 3.40 to 3.88 Å [2 more Rh at 3.68 Å]", "Y2": "4 Rh (1 at 2.84, 2 at 2.92 and 1 at 2.96 Å) and 7 Y at 3.40 to 3.51 Å", "Rh": "7 Y at 2.73 to 3.04 Å"}, "lowest_mixture_of_other_formulas": [{"formula": "Y7Rh3", "space_group": "Pnma", "share_of_atoms": 0.556, "formation_energy_eV_per_atom": -0.613, "structure_is_by_analogy": true}, {"formula": "Y5Rh3", "space_group": "P4/ncc", "share_of_atoms": 0.444, "formation_energy_eV_per_atom": -0.737, "structure_is_by_analogy": true}], "energy_above_that_mixture_meV_per_atom": 35}, "notes_on_the_results": {"notes": ["The relaxed crystal is itself among the listed phases, one from OQMD.", "No lower state came from starting with parallel or opposed spins."]}, "run_times": {"relaxation_and_ground_state": ["The learned potential PET-MAD, first guess at the structure, which DFT may not use (12 atoms): 15 s on 4 vCPUs (AMD EPYC).", "r²SCAN single point, 14 runs (12 atoms): from 11 s (120 k-points, light settings) to 43 s (120 k-points, spin-polarised, light settings) on 4 vCPUs (AMD EPYC), summing to 6.3 min.", "r²SCAN single point, 4 runs (12 atoms, 120 k-points, spin-polarised, light settings): 11 to 12 s each on 16 vCPUs (AMD EPYC), summing to 46 s.", "r²SCAN relaxation (12 atoms, 144 k-points, 7 steps): 17 s on 16 vCPUs (AMD EPYC).", "r²SCAN single point with band energies (12 atoms, 144 k-points, bands at 162 k-points): 16 s on 16 vCPUs (AMD EPYC).", "Together these used 47 vCPU-minutes."]}}